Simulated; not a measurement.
{"formula": "La7BCl12", "space_group": "R-3", "property": "plasma frequency and Fermi velocity", "method": {"name": "r²SCAN+rVV10", "program": "The DFT code and BoltzTraP2 26.3.1", "known_error": "In our tests on 28 metals, its plasma frequencies missed the measured ones by 13% in the median and were mostly too high, most of all in the magnets Fe and FeSn, at 1.7 and 2.6 times the measured."}, "notes": ["BoltzTraP2 interpolated the bands from 3424 irreducible k-points. The sums over the Fermi surface are at 300 K, without spin–orbit coupling. The plasma frequency is Drude's, unscreened. All electrons are taken to have one mean free path λ, which isn't calculated. Correlations that make electrons heavier are left out.", "These are the figures of the magnetic order that is given, and can change much with that order.", "The remaining notes are on the crystal's structure and ground state.", "Without a U, r²SCAN+rVV10 can turn an insulating oxide or halide with moments into a metal.", "r²SCAN+rVV10 can give a metal moments that are too large, or that the real one lacks, and can choose the wrong order."], "caution": "Some of these results are doubtful; see the notes after them.", "values": {"plasma_frequency_eV": 0.72, "rms_fermi_velocity_1e5_m_per_s": 1.76, "resistivity_times_mean_free_path_1e-16_ohm_m2": 190, "lowest_plasma_frequency_eV": 0.51, "highest_plasma_frequency_eV": 1.01, "resistivity_times_mean_free_path_along_best_axis_1e-16_ohm_m2": 110, "resistivity_times_mean_free_path_along_worst_axis_1e-16_ohm_m2": 301, "spin_polarisation_of_current_percent": 92}, "structure": {"cell": {"a": 14.642, "c": 9.816}, "sites": [["La", "3a", 0, 0, 0], ["La", "18f", 0.0407, 0.1662, 0.3375], ["B", "3b", 0, 0, 0.5], ["Cl", "18f", 0.0265, 0.584, 0.1636], ["Cl", "18f", 0.046, 0.1853, 0.8455]], "relaxed_in": "r²SCAN+rVV10", "starting_structure": "a calculated one from the Alexandria database"}, "ground_state": {"method": "r²SCAN+rVV10", "program": "dft", "energy_above_hull_meV_per_atom": 64, "magnetic_order": "ferromagnetic"}, "notes_on_the_results": {"notes": ["The plasma frequency is 0.51 eV in the ab plane and 1.01 along c, with a root mean square of 0.72.", "The resistivity times λ is 301 × 10⁻¹⁶ Ω m² in the ab plane and 110 along c, with a harmonic mean of 190.", "The mean plasma frequency is 0.70 eV for the majority spin and 0.14 eV for the minority spin, which add in squares. In these sums the two spins have 0.18 and 0.01 states per eV and atom, with root-mean-square velocities of 1.80 and 1.25 × 10⁵ m/s. With one relaxation time, the current's spin polarisation is 92%, in favour of the majority spin.", "In this method it has few carriers, whose number rests on a slight overlap of the bands, so these figures are only rough."]}, "run_times": {"this_property": ["r²SCAN+rVV10 single point with band energies, 12 runs (20 atoms, 162 k-points, spin-polarised): from 43 s (bands at 73 k-points) to 11 min (bands at 1,712 k-points) on 16 vCPUs, summing to 41 min.", "BoltzTraP2, band interpolation and Boltzmann transport, 5 runs (20 atoms, 10 bands): from 2 s (23 irreducible k-points) to 9 s (1,342 irreducible k-points) on 4 vCPUs, summing to 21 s.", "BoltzTraP2, band interpolation and Boltzmann transport (20 atoms, 10 bands, 3,424 irreducible k-points): 30 s on 32 vCPUs (AMD EPYC).", "Together these used 11 vCPU-hours."]}}